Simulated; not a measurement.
{"formula": "SrGaSn3", "space_group": "C2/m", "property": "Bader charges", "method": {"name": "r²SCAN, with Bader's analysis of the density", "program": "our DFT code", "known_error": "In our tests on over 100 crystals, our DFT code's and VASP's mean charges of an element differed by 0.01 e in the median, and by about 0.3 e at most, in perchlorates, where our DFT code's match a calculation with all the electrons."}, "notes": ["Sites are numbered by element in the order of the structure's list, and are given only where an element's atoms differ by 0.05 e or more.", "A Bader charge is not an oxidation state: in a salt it's usually smaller, and in an alloy it also counts how the atoms share the space.", "Our own script averages the atoms' charges, and gives any maximum of the density on a bond between two like atoms of a non-metal or metalloid to those atoms.", "Electrons between the atoms, as in an electride, count as an atom's unless the density has a maximum there.", "The values leave out spin–orbit coupling.", "The remaining notes are on the crystal's structure and ground state.", "r²SCAN puts grey tin, the reference for Sn, about 0.1 eV per atom too far below white tin, the metal (against the real difference in Mehl et al., arXiv:2010.07168). So a metal's formation energy can be about 0.1 eV too high for each Sn atom, as our fit to measured intermetallics also finds, with a wide scatter. That changes its energy above the hull only where elemental Sn is a competing phase."], "structure": {"cell": {"a": 16.853, "b": 5.326, "c": 6.653, "beta": 110.91}, "sites": [["Sr", "4i", 0.1477, 0, 0.2744], ["Ga", "4i", 0.497, 0, 0.1903], ["Sn", "4i", 0.053, 0, 0.7303], ["Sn", "4i", 0.2378, 0, 0.8496], ["Sn", "4i", 0.3696, 0, 0.3932]], "relaxed_in": "r²SCAN", "starting_structure": "a calculated one from the Alexandria database"}, "values": {"mean_charges_e": {"Sr": 1.37, "Ga": -0.23, "Sn": -0.38}, "charges_of_unlike_sites_e": {"Sn1": -0.34, "Sn2": -0.45, "Sn3": -0.35}, "mean_basin_volumes_Å3": {"Sr": 20.8, "Ga": 24.1, "Sn": 31.5}}, "ground_state": {"method": "r²SCAN", "program": "our DFT code", "energy_above_hull_meV_per_atom": 117, "magnetic_order": "none"}, "run_times": {"this_property": ["Our DFT code, r²SCAN single point with Bader charges (10 atoms, 320 k-points): 9 s on 16 vCPUs (AMD EPYC)."]}}